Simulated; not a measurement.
{"formula": "TaNbGe2As2", "space_group": "P4mm", "property": "Bader charges", "method": {"name": "r²SCAN, with Bader's analysis of the density", "program": "our DFT code", "known_error": "In our tests on over 100 crystals, our DFT code's and VASP's mean charges of an element differed by 0.01 e in the median, and by about 0.3 e at most, in perchlorates, where our DFT code's match a calculation with all the electrons."}, "notes": ["A Bader charge is not an oxidation state: in a salt it's usually smaller, and in an alloy it also counts how the atoms share the space.", "Our own script averages the atoms' charges, and gives any maximum of the density on a bond between two like atoms of a non-metal or metalloid to those atoms.", "Electrons between the atoms, as in an electride, count as an atom's unless the density has a maximum there.", "The values leave out spin–orbit coupling."], "values": {"mean_charges_e": {"Ta": 1.34, "Nb": 1.23, "Ge": -0.44, "As": -0.84}, "mean_basin_volumes_Å3": {"Ta": 14.1, "Nb": 13.9, "Ge": 16.6, "As": 20.3}}, "structure": {"cell": {"a": 3.587, "c": 7.914}, "sites": [["Ta", "1a", 0, 0, 0], ["Nb", "1b", 0.5, 0.5, 0.4762], ["Ge", "2c", 0.5, 0, 0.7387], ["As", "1a", 0, 0, 0.347], ["As", "1b", 0.5, 0.5, 0.1277]], "relaxed_in": "r²SCAN", "starting_structure": "a calculated one from the Open Quantum Materials Database"}, "ground_state": {"method": "r²SCAN", "program": "our DFT code", "energy_above_hull_meV_per_atom": 28, "magnetic_order": "none"}, "run_times": {"this_property": ["Our DFT code, r²SCAN single point with Bader charges (6 atoms, 968 k-points): 25 s on 4 vCPUs (AMD EPYC)."]}}